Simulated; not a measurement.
{"formula": "SrGeO3", "space_group": "P2_12_12_1", "property": "refractive index and optical absorption", "method": {"name": "r²SCAN by independent particles, moved to HSE06's gap, without excitons, local fields, phonons or spin–orbit coupling", "program": "dft", "known_error": "In our tests on 54 crystals with direct gaps over 1.2 eV, it missed the refractive index measured below the gap by 3% on average, while Abbe numbers were about a quarter too high, and absorption near the edge was often only half the measured."}, "notes": ["The remaining notes are on the crystal's structure and ground state.", "The gap in r²SCAN is typically 20 to 30% too narrow, by our tests."], "caution": "The crystal's structure or ground state is in some doubt; see the notes after the results.", "values": {"refractive_index_at_long_wavelengths": 1.72, "electronic_permittivity": 2.97, "refractive_index_at_589_nm": 1.75, "refractive_index_at_589_nm_by_polarisation": {"along a": 1.72, "along b": 1.76, "along c": 1.75}, "birefringence_at_long_wavelengths": 0.035, "birefringence_at_589_nm": 0.037, "abbe_number": 50, "onset_of_direct_absorption_at_1_per_μm_eV": 5.47, "onset_above_band_gap_eV": 0.05, "onset_of_direct_absorption_at_10_per_μm_eV": 6.25, "direct_absorption_at_589_nm_per_μm": 0, "efficiency_of_an_ideal_solar_cell_0.5_μm_thick_by_direct_absorption_percent": 0.0}, "structure": {"cell": {"a": 4.379, "b": 5.532, "c": 12.379}, "sites": [["Sr", "4a", 0.2186, 0.1742, 0.3635], ["Ge", "4a", 0.1769, 0.8152, 0.5806], ["O", "4a", 0.2292, 0.2841, 0.9453], ["O", "4a", 0.2308, 0.1236, 0.585], ["O", "4a", 0.2523, 0.3805, 0.1855]], "relaxed_in": "r²SCAN", "starting_structure": "a guess, made by putting other elements into another crystal's structure, and relaxing or resizing it with learned potentials"}, "ground_state": {"method": "r²SCAN", "program": "dft", "energy_above_hull_meV_per_atom": 38, "magnetic_order": "none"}, "notes_on_the_results": {"notes": ["Every transition is moved up by 1.10 eV, which makes the least direct gap 5.42 eV, as in HSE06. That is also its band gap.", "The transition across r²SCAN's least direct gap, at Γ, is allowed: its Kane energy 2|p|²/m is 2.41 eV, as a mean over polarisations (7.2 along a, 0.00 along b and 0.00 along c).", "Some polarisation reaches 1 per μm at 5.42 eV, and at 5.72 eV all of them do, a spread of 0.30 eV. By axis, it is first reached at 5.42 eV along a, 5.64 eV along b and 5.72 eV along c.", "Up to 12 eV, the mean ε₂, smoothed, has peaks of 3.0 at 9.2 eV and 3.5 at 10.8 eV.", "The onsets share the error of HSE06's gap. In our tests on crystals other than halides to which it gave 4 to 6 eV, HSE06 missed 14 measured band gaps by 0.4 eV on average, nearly always too narrow, and 28 edges of absorption by as much, either way.", "The remaining notes are on the crystal's structure and ground state.", "The crystal lies 38 meV per atom above another structure of this formula, a measured one (COD 1530475) in space group P-1."]}, "run_times": {"this_property": ["HSE06 single point with band energies (20 atoms, 18 k-points, bands at 6 k-points): 28 s on 16 vCPUs (AMD EPYC).", "r²SCAN single point with independent-particle optics, 2 runs (20 atoms, 60 k-points): 36 s (1 k-point for the optics, 56 empty bands) and 8.9 min (83 empty bands) on 4 vCPUs (AMD EPYC).", "Together these used 46 vCPU-minutes."]}}